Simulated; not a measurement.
{"material": "amorphous SiO₂/largely crystalline HfO₂ with an oxide layer of 50% Be and 50% Tm", "family": "dipole layers between amorphous silica and largely crystalline hafnia", "design": {"dopant": "Be", "codopant": "Tm", "share": 50}, "added_cations_1e14_per_cm2": {"Be": 3.63, "Tm": 3.63}, "method": "Learned potentials made this structure. NEP89 quenched the two films, and PET-MAD relaxed them, and then, with every mass set to 25 u, melted the middle of the stack at 5000 K, held it at 3200 K for 4.5 ps, cooled it to 1400 K in 9 ps and then to 100 K, and relaxed it. r²SCAN in our DFT code at 500 eV (PAW, Γ point, dipole correction) then relaxed it for up to 12 steps, towards 0.12 eV/Å. Atoms tagged 0 stayed where the potentials put them, and those tagged 2 moved as one body. The undoped stacks' and crystalline oxides' values were calculated beforehand in our DFT code, with the same PAW files. A threshold shift is the vacuum step of a blank, which is the same stack with a layer of HfO₂, less this stack's. The learned potential is poor for open 4f shells, so it melted Lu in place of Tm, and only the DFT relaxation tells the two apart. There Tm is trivalent, with its 4f electrons held in the core, so their levels are left out of the gap.", "check_against_measurements": "This method missed its check: for six elements, differences between mean shifts were 0.32 V off, where 0.25 was allowed and predicting no change gives 0.44. That supports a large change's direction, and not its size. The other quantities are unchecked. No measured shift was compared for Be. No measured shift was compared for Tm.", "limits": "There is no silicon channel, gate metal or fixed charge, and the layer was put at the interface by hand. The potentials have no explicit long-range electrostatics. PET-MAD's energies favour large dipoles more than r²SCAN's do, so it probably exaggerates differences between layers. The slab's free faces can set its gap. The melt's height is fixed by an assumed volume for each oxide, which the added thickness mostly repeats.", "note": "This is one small glass. Its step scatters from glass to glass by 0.6 to 1.2 V, depending on the layer, so only the mean of many is a prediction. A state's shares are as our DFT code divides it among the atoms, and another division would give other shares.", "caution": "Some of these results are doubtful; see the notes after them.", "zero_of_the_shifts": "The blank only adds HfO₂ to HfO₂, which should shift nothing, yet its vacuum step lies 0.26 ± 0.05 V from that of the stack with no layer, for an unknown cause. So the zero of these shifts is unsure by about that much, and those from the blank were mostly more negative than the measured ones. This layer's mean shift is negative from the blank and positive from the stack with no layer, so the calculation doesn't show which way it moves a threshold.", "threshold_shift_of_all_cells_V": {"mean": -0.06, "standard_error": 0.083, "cells": 127, "mean_from_the_stack_with_no_layer": 0.203}, "r2SCAN": {"vacuum_step_hafnia_less_silica_eV": -1.639, "slab_gap_eV": 3.851, "highest_filled_state_shares": {"O": 0.95, "Si": 0.02, "Hf": 0.0, "Tm": 0.02, "Be": 0.0}, "lowest_empty_state_shares": {"O": 0.39, "Si": 0.0, "Hf": 0.61, "Tm": 0.0, "Be": 0.0}, "threshold_shift_V": 0.3, "largest_force_left_eV_per_angstrom": 0.096, "dopants": {"Be": {"effective_coordination_number": 2.99, "oxygen_bond_angstrom": 1.553, "share_of_its_oxygens_on_Si": 0.55, "share_of_its_oxygens_on_Hf": 0.18}, "Tm": {"effective_coordination_number": 5.35, "oxygen_bond_angstrom": 2.221, "share_of_its_oxygens_on_Si": 0.5, "share_of_its_oxygens_on_Hf": 0.4}}, "Si_O_Si_bridges": 42, "oxygens_on_one_Si": 12, "O_O_bonds": 0}, "structure_from_the_learned_potentials": {"cell_angstrom": [10.5, 10.5, 29.0], "elements": "O Si O O O O Si O O O Si O O O Si O O Si O Si O Si O O O Si O Si Si O Si Si O O O O Si O O O O O Si O O O O O Si Si Si Si O O O O O O O O Si O O Si Si Si O O Si O Si O Hf O O O Hf Hf Hf O O O Hf Hf O O O Hf Hf O O Hf O O O O Hf O O Hf Hf Hf O O O O O O Hf O Hf O O O O O Hf O Hf Hf O Hf O Hf O O O O O O Hf O Hf O O O O O Hf Hf O O O O Tm O O Be Be Be O Be O Tm O Tm O O O Tm O O", "tags": "101011110110010110111010100010111101110000100001001010100100000101101100222222211122122112121111122112221122211121212121212121212211221212111211111111111111111111", "positions_angstrom": [[6.429, 1.03, 11.419], [9.276, 6.598, 9.14], [1.308, 10.303, 10.616], [2.996, 5.014, 5.423], [5.258, 1.103, 13.759], [9.05, 0.815, 10.892], [0.189, 4.738, 13.096], [0.736, 0.29, 15.139], [1.563, 6.036, 7.154], [8.447, 6.049, 10.421], [0.721, 9.573, 14.08], [9.256, 2.443, 7.707], [2.486, 1.594, 9.147], [1.69, 2.343, 19.393], [8.118, 1.306, 7.596], [10.202, 8.49, 14.777], [1.726, 4.352, 13.429], [5.619, 5.34, 8.694], [3.745, 0.741, 11.443], [2.81, 0.358, 10.175], [4.237, 3.972, 13.125], [3.418, 9.474, 7.677], [5.202, 9.334, 12.495], [8.483, 7.932, 8.621], [3.157, 1.405, 15.432], [4.455, 5.193, 6.126], [5.246, 6.572, 5.763], [1.819, 4.564, 6.49], [5.144, 0.481, 12.284], [4.248, 5.209, 7.783], [0.12, 0.644, 11.355], [0.996, 3.565, 10.606], [9.65, 3.958, 14.053], [10.494, 4.528, 11.48], [0.328, 7.123, 9.086], [7.776, 3.299, 10.741], [1.763, 1.105, 16.122], [2.51, 4.053, 10.935], [0.644, 3.569, 8.994], [4.739, 2.2, 7.84], [10.146, 8.079, 6.712], [4.772, 8.794, 7.101], [6.893, 5.991, 13.833], [6.522, 4.073, 8.174], [7.016, 1.912, 6.562], [3.622, 9.763, 9.279], [6.17, 6.789, 8.221], [7.298, 5.257, 12.476], [5.922, 2.996, 7.084], [5.887, 7.631, 6.848], [7.636, 1.665, 10.558], [8.675, 8.676, 7.196], [10.342, 10.234, 12.757], [8.685, 10.321, 7.244], [0.736, 2.127, 11.367], [0.257, 4.085, 6.387], [2.465, 3.141, 7.011], [0.02, 6.33, 13.402], [2.119, 8.528, 7.53], [7.323, 1.287, 9.011], [10.026, 3.853, 7.84], [3.101, 0.407, 6.944], [5.366, 3.873, 5.824], [7.384, 4.898, 10.926], [0.922, 7.451, 7.593], [9.811, 6.928, 14.715], [5.978, 7.303, 13.634], [9.201, 5.213, 8.241], [3.011, 4.675, 12.4], [5.89, 5.223, 10.286], [3.167, 1.871, 7.692], [7.318, 8.254, 6.358], [9.649, 2.521, 22.048], [8.294, 9.525, 23.508], [3.043, 6.021, 23.518], [8.293, 6.02, 23.51], [9.662, 6.02, 22.041], [6.992, 4.268, 23.147], [9.661, 9.522, 22.039], [6.762, 6.049, 19.665], [4.409, 5.931, 16.037], [4.182, 9.529, 19.938], [1.747, 7.77, 23.148], [6.998, 7.771, 23.139], [9.384, 6.069, 19.847], [8.235, 0.785, 21.558], [5.844, 2.523, 23.576], [0.096, 2.747, 18.227], [7.863, 7.778, 19.391], [2.985, 4.263, 21.567], [4.195, 2.474, 19.927], [1.739, 0.773, 23.155], [6.665, 4.428, 17.647], [4.385, 0.755, 18.058], [3.838, 6.003, 19.659], [6.618, 7.653, 17.654], [5.559, 9.53, 17.763], [0.591, 2.521, 23.577], [5.514, 4.268, 21.763], [5.542, 2.434, 18.004], [2.947, 4.071, 19.415], [4.409, 6.021, 22.045], [0.266, 4.268, 21.765], [5.854, 6.026, 23.568], [8.22, 6.57, 14.63], [4.136, 7.994, 17.878], [2.998, 7.773, 21.564], [5.513, 0.775, 21.763], [4.397, 2.522, 22.055], [1.249, 4.694, 18.548], [2.93, 0.703, 19.43], [5.545, 2.266, 15.968], [5.855, 9.52, 23.569], [8.569, 1.44, 13.623], [5.524, 7.773, 21.752], [6.986, 0.755, 17.615], [6.992, 0.774, 23.147], [8.526, 2.517, 15.854], [4.409, 9.523, 22.047], [0.214, 9.49, 18.391], [3.035, 2.524, 23.536], [2.952, 7.949, 19.464], [8.236, 4.262, 21.559], [7.862, 4.364, 19.465], [0.602, 6.024, 23.572], [9.398, 9.556, 19.945], [3.043, 9.524, 23.519], [6.905, 2.537, 19.517], [0.265, 0.775, 21.764], [2.984, 0.785, 21.569], [5.21, 6.125, 17.781], [1.633, 9.6, 19.8], [1.74, 4.268, 23.154], [8.286, 2.523, 23.527], [9.338, 7.969, 17.955], [0.276, 7.772, 21.755], [9.271, 4.35, 17.926], [8.249, 7.773, 21.554], [8.109, 0.786, 19.372], [10.458, 6.18, 18.077], [6.892, 9.553, 19.458], [0.601, 9.518, 23.571], [1.361, 7.601, 18.259], [10.16, 6.074, 16.065], [7.144, 0.897, 15.251], [5.381, 10.039, 15.834], [7.65, 9.603, 13.678], [9.159, 2.543, 14.435], [8.699, 0.04, 13.148], [4.588, 0.888, 15.23], [2.132, 8.989, 13.695], [6.465, 8.782, 13.291], [4.1, 3.952, 17.788], [4.452, 3.956, 15.185], [6.453, 4.796, 14.815], [3.831, 7.828, 13.402], [9.374, 2.593, 19.921], [9.746, 0.802, 18.088], [1.038, 2.495, 16.508], [8.239, 4.532, 16.008], [3.222, 6.272, 12.303], [1.814, 0.178, 17.516]]}, "structure_after_r2SCAN": {"cell_angstrom": [10.5, 10.5, 29.0], "elements": "O Si O O O O Si O O O Si O O O Si O O Si O Si O Si O O O Si O Si Si O Si Si O O O O Si O O O O O Si O O O O O Si Si Si Si O O O O O O O O Si O O Si Si Si O O Si O Si O Hf O O O Hf Hf Hf O O O Hf Hf O O O Hf Hf O O Hf O O O O Hf O O Hf Hf Hf O O O O O O Hf O Hf O O O O O Hf O Hf Hf O Hf O Hf O O O O O O Hf O Hf O O O O O Hf Hf O O O O Tm O O Be Be Be O Be O Tm O Tm O O O Tm O O", "tags": "101011110110010110111010100010111101110000100001001010100100000101101100222222211122122112121111122112221122211121212121212121212211221212111211111111111111111111", "positions_angstrom": [[6.425, 1.105, 11.393], [9.276, 6.598, 9.14], [1.294, 10.364, 10.599], [2.996, 5.014, 5.423], [5.199, 1.457, 13.652], [9.089, 0.94, 10.826], [0.209, 4.945, 13.023], [0.675, 0.554, 15.046], [1.563, 6.036, 7.154], [8.425, 6.078, 10.412], [0.721, 9.797, 14.03], [9.256, 2.443, 7.707], [2.486, 1.594, 9.147], [1.61, 2.802, 19.183], [8.118, 1.306, 7.596], [10.164, 8.725, 14.676], [1.759, 4.591, 13.369], [5.619, 5.34, 8.694], [3.722, 0.878, 11.392], [2.809, 0.371, 10.163], [4.27, 4.259, 12.956], [3.418, 9.474, 7.677], [5.103, 9.572, 12.619], [8.483, 7.932, 8.621], [3.048, 1.831, 15.255], [4.455, 5.193, 6.126], [5.246, 6.572, 5.763], [1.819, 4.564, 6.49], [5.097, 0.664, 12.259], [4.248, 5.209, 7.783], [0.142, 0.774, 11.309], [1.018, 3.671, 10.588], [9.67, 4.196, 13.997], [10.5, 4.64, 11.429], [0.328, 7.123, 9.086], [7.791, 3.35, 10.697], [1.663, 1.49, 15.952], [2.501, 4.283, 10.858], [0.644, 3.569, 8.994], [4.739, 2.2, 7.84], [10.146, 8.079, 6.712], [4.772, 8.794, 7.101], [6.86, 6.194, 13.669], [6.522, 4.073, 8.174], [7.016, 1.912, 6.562], [3.622, 9.763, 9.279], [6.17, 6.789, 8.221], [7.286, 5.254, 12.461], [5.922, 2.996, 7.084], [5.887, 7.631, 6.848], [7.64, 1.724, 10.536], [8.675, 8.676, 7.196], [10.333, 10.406, 12.716], [8.685, 10.321, 7.244], [0.808, 2.237, 11.368], [0.257, 4.085, 6.387], [2.465, 3.141, 7.011], [0.018, 6.554, 13.249], [2.119, 8.528, 7.53], [7.323, 1.287, 9.011], [10.026, 3.853, 7.84], [3.101, 0.407, 6.944], [5.366, 3.873, 5.824], [7.369, 4.923, 10.905], [0.922, 7.451, 7.593], [9.786, 7.171, 14.537], [6.017, 7.507, 13.368], [9.201, 5.213, 8.241], [3.007, 4.961, 12.292], [5.868, 5.234, 10.284], [3.167, 1.871, 7.692], [7.318, 8.254, 6.358], [9.536, 2.972, 21.838], [8.182, 9.976, 23.298], [2.931, 6.472, 23.308], [8.181, 6.472, 23.3], [9.549, 6.471, 21.831], [6.88, 4.72, 22.937], [9.549, 9.973, 21.83], [6.646, 6.504, 19.487], [4.238, 6.527, 15.647], [4.091, 9.965, 19.7], [1.634, 8.222, 22.938], [6.886, 8.223, 22.93], [9.269, 6.512, 19.654], [8.123, 1.236, 21.348], [5.732, 2.974, 23.366], [-0.001, 3.187, 18.045], [7.752, 8.205, 19.186], [2.873, 4.715, 21.357], [4.105, 2.964, 19.703], [1.627, 1.224, 22.945], [6.544, 4.876, 17.486], [4.271, 1.23, 17.878], [3.733, 6.454, 19.444], [6.48, 8.088, 17.457], [5.416, 9.981, 17.654], [0.479, 2.972, 23.368], [5.402, 4.72, 21.553], [5.45, 2.895, 17.821], [2.859, 4.54, 19.192], [4.297, 6.473, 21.836], [0.153, 4.72, 21.555], [5.741, 6.478, 23.358], [8.205, 6.787, 14.428], [3.998, 8.413, 17.655], [2.886, 8.224, 21.354], [5.401, 1.226, 21.554], [4.285, 2.974, 21.845], [1.146, 5.126, 18.354], [2.808, 1.153, 19.224], [5.44, 2.674, 15.81], [5.742, 9.971, 23.36], [8.596, 1.677, 13.536], [5.412, 8.224, 21.542], [6.86, 1.172, 17.455], [6.88, 1.225, 22.937], [8.414, 2.825, 15.735], [4.296, 9.974, 21.838], [0.11, 9.91, 18.202], [2.923, 2.975, 23.326], [2.839, 8.386, 19.258], [8.124, 4.713, 21.349], [7.735, 4.823, 19.275], [0.49, 6.476, 23.362], [9.296, 9.976, 19.74], [2.93, 9.975, 23.31], [6.82, 2.973, 19.326], [0.153, 1.227, 21.554], [2.872, 1.236, 21.359], [5.057, 6.594, 17.463], [1.531, 10.035, 19.614], [1.628, 4.72, 22.944], [8.173, 2.974, 23.317], [9.229, 8.385, 17.741], [0.164, 8.223, 21.545], [9.158, 4.769, 17.764], [8.136, 8.225, 21.344], [8.017, 1.22, 19.17], [10.351, 6.605, 17.888], [6.795, 9.979, 19.29], [0.489, 9.97, 23.361], [1.247, 8.023, 18.086], [10.117, 6.356, 15.905], [7.027, 1.231, 15.087], [5.227, 10.435, 15.722], [7.595, 9.862, 13.64], [9.139, 2.796, 14.36], [8.705, 0.247, 13.145], [4.477, 1.265, 15.088], [2.148, 9.211, 13.752], [6.433, 9.02, 13.2], [3.993, 4.473, 17.52], [4.286, 4.302, 15.012], [6.313, 5.171, 14.777], [3.839, 7.921, 13.704], [9.289, 3.016, 19.726], [9.658, 1.224, 17.911], [0.894, 2.864, 16.306], [8.178, 4.844, 15.838], [3.171, 6.56, 12.323], [1.742, 0.609, 17.368]]}, "notes_on_the_results": {"known_limit": "Where our DFT code holds a lanthanide's 4f shell in the core, it uses pslibrary's PAW files with an added f projector. That projector was set by agreement with VASP, so a repeat in VASP isn't wholly independent. "}, "run_times": ["melt and quench of 2 cells with the learned potential PET-MAD, 64 runs (162 atoms): 2,083 to 5,245 s each on 4 vCPUs (AMD EPYC, Intel Xeon).", "r²SCAN relaxation in our DFT code, 128 runs (162 atoms): 116 to 1,040 s each on 16 vCPUs (AMD EPYC, Intel Xeon).", "HSE06 single point in our DFT code, 4 runs (162 atoms): 441 to 1,067 s each on 16 vCPUs (AMD EPYC, Intel Xeon)."]}